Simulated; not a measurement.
{"step": "Ru(tmm)* → Ru(CH2C(CH)CH2)* + H*", "abbreviations": {"tmm": "trimethylenemethane, C4H6"}, "face": "Ru(10-11)", "about": "Part of a network of reactions for the thermal atomic layer deposition of Ru on itself. The slab was cut from the crystal at rev-vdW-DF2's lattice (a = 2.711, c = 4.276 Å), and is 6.5 Å thick, with its lowest 50% of atoms held. In rev-vdW-DF2 its surface energy is 10% above that of the lowest face that was tried, (0001). In rev-vdW-DF2's tests of this slab with Cl, CO and an adatom, a finer k-mesh than the energies' moved an energy of adsorption by up to 0.02 eV (1.0%), a wider cell (where the site was the same) by 0.008 eV (0.4%), and more held layers by 0.09 eV (4.8%), where the percentages are of those energies' mean size.", "method": "Plane-wave PAW DFT in our DFT code. rev-vdW-DF2 made the structures and vibrations, from starts that learned potentials proposed, and r²SCAN+rVV10, optB88-vdW and RPBE are single points on those structures. optB88-vdW is close kin to rev-vdW-DF2, so their agreement shows little, and RPBE has no dispersion, so it binds large fragments too weakly. A star marks what is adsorbed. Each fragment is alone in its cell on a clean face, where a film that grows is crowded and rough. Energies are electronic, with no zero-point energy unless they say so. The slab is Ru56, with its lowest 28 atoms held, in a cell of 0.93 nm² by 22.5 Å, with a dipole correction. Its k-mesh is 2×2 shifted for structures and 3×3 for energies, which are extrapolated from a Gaussian smearing of 0.2 eV. Each energy had a search for lower electronic states. rev-vdW-DF2's also tested for a magnet, and the other methods have spin only where it found one. Wavenumbers are with the slab held still, so by the reduced mass the stretch of a bond to one of its atoms is too low, by up to about half where that atom is much the lighter. Reactants and products are each at their lowest found, and apart, from runs that aren't among those timed here. Atoms count as bonded within 1.22 times the sum of their covalent radii plus 0.1 Å, and hollows of different stacking aren't told apart.", "search": "The learned potential PET-MAD began 18 scans and 40 guesses with the bonds half made, and refined the lowest, which it also tried at 24 other places. Another learned potential climbed from 32 copies of the lowest tops. DFT tried 4 of the lowest paths, and a lower one may exist. Moves between sites and conformers are taken to be faster than the step. One calculator jumped between all these structures, which is the likely cause of any warning on its trajectory's energy.", "known_errors": ["Against 15 barriers of small molecules on Ru, Rh, Ir and NiAl, derived from measurements (three are those of functionals that match molecular beams, one of them RPBE), the mean absolute error was 0.41 eV (46% of the mean size) in rev-vdW-DF2, 0.50 (55%) in r²SCAN+rVV10, 0.35 (39%) in optB88-vdW and 0.16 (18%) in RPBE. On average rev-vdW-DF2 put the 7 from the gas 0.56 eV (77%) too low, the 5 splittings on the surface 0.29 eV (31%) too low and the 3 recombinations 0.28 eV (22%) too high. In rev-vdW-DF2, 29 differences between them of over 0.2 eV (0.87 on average) were 58% off, and 86% had the right sign. So rev-vdW-DF2 missed our pass mark (0.2 eV and 25%, with differences under 50% off and 85% right in sign). RPBE met it. Trends between faces are barely tested. No measured case had a halogen, a precursor or a large ligand, or was on Mo or a silicide.", "In all 26 whole reactions that were checked against tabulated enthalpies (of metal halides, carbonyls and RuO₄), all four methods put the way from the gaseous precursor to the film too far uphill, by a mean 1.6 to 1.9 eV a molecule (47% to 57% of the mean size). Their spread doesn't show this error, and how it's shared among the steps is unknown.", "A random 162 steps were searched again on PET-MAD alone, about three times as hard and from another seed. In rev-vdW-DF2 its top was over 0.1 eV lower (about 14% of a typical barrier) in 24, and that much higher in 11. Only 10 of the lower ones were converged saddles that lead to the products, and those were at most 0.5 eV lower.", "As a test of the program alone, VASP made r²SCAN+rVV10 single points on the same structures for 1099 steps of smaller fragments without spin. Its barriers differed from our DFT code's by a mean 0.004 eV (0.6% of their mean size), and by at most 0.03."], "outcome": "The top is a saddle that was converged on DFT's forces, with a negative curvature along its mode. DFT relaxations from its two sides gave the structures before and after it. Those could stop at 0.05 eV/Å, so either may be a shelf and no true minimum.", "top_above_the_reactants_eV": {"rev-vdW-DF2": 0.4, "r²SCAN+rVV10": 0.44, "optB88-vdW": 0.49, "RPBE": 0.53, "range": "0.13 eV, 28% of their mean size (0.09 eV without RPBE)"}, "reaction_energy_eV": {"rev-vdW-DF2": -0.27, "r²SCAN+rVV10": -0.29, "optB88-vdW": -0.16, "RPBE": -0.13, "range": "0.16 eV, 75% of their mean size (0.13 eV without RPBE)", "signs": "agree"}, "rates": {"about": "By transition-state theory, at kT/h over the highest in free energy of the top and the two sides, with no tunnelling, diffusion or count of equivalent paths. Where two fragments meet, a constant is per site, and is to be multiplied by both coverages. The adsorbate's atoms vibrate harmonically on a rigid slab, with imaginary modes and those under 50 cm⁻¹ raised to that, which understates the entropy of what is loosely bound.", "°C": [200, 300, 400], "forward": {"rev-vdW-DF2_zero_point_change_to_the_top_eV": -0.16, "rev-vdW-DF2_prefactor_over_the_top_at_300_°C_per_s": "5.9e+12", "log10_rate_constant_per_s": {"rev-vdW-DF2": [10.2, 10.7, 11.0], "r²SCAN+rVV10": [9.7, 10.3, 10.7], "optB88-vdW": [9.2, 9.9, 10.4], "RPBE": [8.7, 9.5, 10.0], "range": [1.5, 1.2, 1.0], "range_without_RPBE": [1.0, 0.8, 0.6]}}, "backward": {"rev-vdW-DF2_zero_point_change_to_the_top_eV": 0.0, "rev-vdW-DF2_prefactor_over_the_top_at_300_°C_per_s": "1.3e+13", "log10_rate_constant_per_s": {"rev-vdW-DF2": [6.0, 7.3, 8.2], "r²SCAN+rVV10": [5.3, 6.7, 7.7], "optB88-vdW": [6.2, 7.4, 8.3], "RPBE": [6.0, 7.3, 8.2], "range": [0.9, 0.7, 0.6], "range_without_RPBE": [0.9, 0.7, 0.6]}}}, "in_rev-vdW-DF2": {"apart": {"Ru(tmm)*": "Ru to 4 Ru; C to 1 Ru (×2); C to 2 Ru", "Ru(CH2C(CH)CH2)*": "Ru to 4 Ru; C to 3 Ru; C to 1 Ru (×2)", "H*": "H to 3 Ru"}, "along_the_path": {"before": {"eV_against_the_top_on_the_structures_mesh": -0.32, "parting_C2–H3_Å": 1.16, "bonded": "Ru to 4 Ru; C to 2 Ru; H to 1 Ru; C to 1 Ru (×2)"}, "top": {"eV_against_the_top_on_the_structures_mesh": 0.0, "parting_C2–H3_Å": 1.59, "bonded": "Ru to 4 Ru; C to 2 Ru; H to 1 Ru; C to 1 Ru (×2)"}, "after": {"eV_against_the_top_on_the_structures_mesh": -0.54, "parting_C2–H3_Å": 2.57, "bonded": "Ru to 4 Ru; C to 3 Ru; H to 2 Ru; C to 1 Ru (×2)"}}, "at_the_top": {"bonds_to_the_slab_Å": {"Ru1–Ru(s)": [2.4, 2.44, 2.56, 2.65], "C2–Ru(s)": [2.1, 2.16], "H3–Ru(s)": [1.69], "C5–Ru(s)": [2.36], "C6–Ru(s)": [2.15]}, "own_bonds_Å": {"C2–C5": 1.46, "C5–C6": 1.48, "Ru1–C9": 2.13, "C5–C9": 1.46}, "bader_charge_e": -0.51, "bader_charges_e": {"Ru1": 0.14, "C2": -0.33, "C5": -0.05, "C6": -0.16, "C9": -0.2}, "work_function_eV": {"clean": 5.2, "with_it": 4.41}, "d_band_centre_of_the_bonded_atoms_when_clean_eV": -1.38, "largest_move_of_a_slab_atom_Å": 0.14, "wavenumbers_cm-1": "942i 88 122 140 176 194 240 335 371 419 463 513 559 576 617 630 799 827 878 969 979 1023 1076 1230 1264 1375 1387 1736 2855 2883 2947 3002 3024", "structure_Å": "Ru1 0.00 0.00 1.52; C2 -2.49 -2.47 1.57; H3 -4.03 -2.83 1.41; H4 -2.10 -3.32 2.17; C5 -2.36 -1.14 2.16; C6 -3.43 -0.16 1.88; H7 -3.27 0.80 2.38; H8 -4.43 -0.56 2.14; C9 -1.25 -0.80 3.05; H10 -1.47 0.00 3.78; H11 -0.71 -1.65 3.49; Ru(s) 1.31 -1.33 -0.23; Ru(s) 1.38 1.39 -0.26; Ru(s) -1.24 1.46 0.07; Ru(s) -1.31 -1.45 0.07; Ru(s) -3.56 -2.73 -0.21; Ru(s) -3.54 0.03 -0.25"}}, "run_times": ["a search for a fragment's poses with the learned potential PET-MAD (67 atoms): 511 s on 16 vCPUs (AMD EPYC).", "a search for a step's saddles with the learned potential PET-MAD (67 atoms): 291 s on 16 vCPUs (AMD EPYC).", "rev-vdW-DF2 search for a saddle and its ends in our DFT code, with the learned potential PET-MAD choosing the steps, 2 runs (67 atoms): 382 to 1,064 s each on 16 vCPUs (AMD EPYC, Intel Xeon).", "rev-vdW-DF2 relaxation of a slab in our DFT code (56 atoms): 27 s on 16 vCPUs (AMD EPYC).", "rev-vdW-DF2 single point on a slab in our DFT code, with a search for lower electronic states, 3 runs (56 to 67 atoms): 19 to 319 s each on 16 vCPUs (AMD EPYC, Intel Xeon).", "r²SCAN+rVV10 single point on a slab in our DFT code, with a search for lower electronic states, 2 runs (56 to 67 atoms): 134 to 152 s each on 16 vCPUs (AMD EPYC).", "optB88-vdW single point on a slab in our DFT code, with a search for lower electronic states, 2 runs (56 to 67 atoms): 45 to 61 s each on 16 vCPUs (AMD EPYC, Intel Xeon).", "RPBE single point on a slab in our DFT code, with a search for lower electronic states, 2 runs (56 to 67 atoms): 40 to 65 s each on 16 vCPUs (AMD EPYC, Intel Xeon).", "searches for saddles and their ends with a learned potential, and not DFT (67 atoms): 19 s on one shared H100.", "rev-vdW-DF2 force constants of an adsorbate by finite differences in our DFT code, 2 runs (67 atoms): 1,081 to 1,125 s each on 16 vCPUs (Intel Xeon)."]}